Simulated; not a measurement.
{"material": "amorphous Ge₃₃Te₃₉Se₂₈", "family": "infrared chalcogenide glasses", "design": {"base": "Ge", "second": "Te", "second_percent": 39, "third": "Se", "third_percent": 28, "fourth": null, "fourth_percent": 0}, "nominal_atomic_percent": {"Ge": 33.0, "Se": 28.0, "Te": 39.0}, "method": "One cell of this glass, which learned potentials quenched from the melt and DFT then relaxed. One cell's values scatter about the glass's. The melts were cooled under a load, which was chosen to bring six trial glasses near their measured densities. So fast a quench leaves more disorder than a real glass has, and the composition may really crystallise or unmix. VASP then calculated the cells in r²SCAN+rVV10 at one k-point, without spin. A cell counts as relaxed if no force is over 0.15 eV/Å. A learned potential proposes how the ions follow a strain or a field, and directions in which it slides are pinned. That can leave one cell's modulus a fifth too high. The moduli are Voigt's averages, an upper bound. Neighbours are counted within 0.4 Å of the sum of their covalent radii but not across four-membered rings, and their means are over the atoms. The mean bond length averages each kind of bond's median. The formation energy is from the elements' crystals and molecules, whose runs had their own cutoff and k-meshes, with no correction. The electrons' responses are plain r²SCAN's. The spectrum is of independent electrons on a finer mesh, with the empty bands raised by HSE06's shift. Tauc's line is fitted where α is 100,000 to 400,000 per cm. The index is at 1550 nm, from that spectrum alone. The index leaves out the defects' absorption, below the Tauc gap or under 0.25 eV in r²SCAN. A nearly gapless cell's index can be a fifth from the others'.", "check_against_measurements": {"summary": "Against measurements on chalcogenide films and glasses, this method's mean error, and its root-mean-square error in a change, were: density 3% low and 4% (32 cases, and 1 with no value); Young's modulus 14% low and 20% (32 cases); index 7% high and 11% (18 cases); dielectric constant κ 4% high and 24% (8 cases, and 2 with no value); Tauc gap 22% low and 29% (27 cases). Over amorphous materials of all sorts, they were 1% high and 2% for 50 bond lengths, and 1% high and 13% for 53 coordination numbers. Between like materials the Tauc gap did no better than predicting no change. There were too few cases to judge dielectric constant κ. No formation energy or thermal conductivity was compared.", "properties": {"density": {"bar": "met", "least_change_taken_as_resolved": "10%"}, "Young's modulus": {"bar": "missed, with an error in a change of 20%, against a bar of 13% and 44% for predicting no change", "least_change_taken_as_resolved": "22%"}, "refractive index": {"bar": "missed, with an error in a change of 11%, against a bar of 3.5% and 22% for predicting no change", "least_change_taken_as_resolved": "13%"}, "mean bond length": {"bar": "missed, with an error in a change of 2.7% among films, against a bar of 2% and 22% for predicting no change", "least_change_taken_as_resolved": "4%"}, "mean coordination number": {"bar": "missed, with an error in a change of 13% (15% among films), against a bar of 10% and 69% for predicting no change", "least_change_taken_as_resolved": "17%"}}, "failed": {"Tauc gap, between like materials": "an error in a change of 29%, against a bar of 9% and 24% for predicting no change"}}, "atoms_in_the_cell": {"Ge": 33, "Se": 28, "Te": 39}, "density_g_per_cm3": 4.947, "youngs_modulus_gpa": 22.243, "mean_coordination": 2.66, "mean_bond_length_angstrom": 2.538, "formation_energy_ev_per_atom": -0.052, "static_dielectric_constant": 17.225, "refractive_index": 3.416, "tauc_gap_ev": 0.841, "bulk_modulus_gpa": 16.306, "shear_modulus_gpa": 8.739, "electronic_dielectric_constant": 10.61, "hse06_gap_between_levels_at_gamma_ev": 1.037, "failures": [], "structure_from_the_learned_potential": {"cubic_cell_side_angstrom": 14.735, "positions_angstrom": {"Ge": [[11.865, 9.545, 11.631], [1.508, 0.818, 9.373], [10.442, 6.703, 13.635], [10.235, 13.338, 5.556], [3.113, 11.65, 11.907], [14.376, 8.31, 4.842], [13.724, 0.629, 6.498], [0.577, 0.335, 3.331], [8.43, 6.073, 10.383], [5.888, 13.55, 5.321], [10.434, 2.282, 5.491], [7.975, 13.272, 6.755], [11.911, 4.813, 13.014], [12.22, 1.982, 1.68], [9.837, 11.594, 9.376], [12.458, 13.067, 10.095], [13.033, 3.09, 9.723], [5.18, 6.682, 2.691], [13.832, 4.627, 5.022], [3.57, 6.963, 0.811], [4.711, 3.397, 0.901], [8.975, 0.66, 0.067], [1.698, 10.228, 7.811], [6.48, 1.966, 6.69], [0.525, 8.826, 10.307], [3.707, 8.026, 11.901], [5.491, 5.86, 9.177], [7.505, 10.831, 3.558], [3.887, 0.032, 13.815], [0.183, 2.719, 6.152], [7.618, 7.171, 2.045], [9.144, 3.145, 8.947], [1.519, 7.198, 3.638]], "Se": [[12.942, 11.561, 12.101], [13.338, 14.262, 4.452], [13.012, 8.079, 10.085], [10.503, 5.241, 9.646], [4.75, 8.336, 14.013], [1.388, 8.297, 12.442], [0.338, 13.966, 7.816], [8.756, 13.362, 1.229], [10.016, 13.618, 10.563], [1.816, 7.951, 8.507], [9.734, 0.592, 4.033], [7.839, 11.305, 8.121], [4.484, 5.242, 7.118], [5.799, 12.439, 3.224], [6.134, 1.059, 4.545], [4.205, 1.087, 1.207], [6.996, 4.089, 10.112], [1.574, 14.185, 13.604], [11.853, 8.594, 13.817], [0.574, 5.019, 3.202], [1.567, 8.122, 1.419], [11.868, 11.542, 8.228], [4.012, 5.791, 11.058], [9.74, 11.436, 4.084], [9.62, 9.734, 10.871], [14.671, 1.573, 1.429], [0.709, 11.138, 9.803], [11.71, 3.827, 4.113]], "Te": [[0.383, 2.784, 12.855], [12.397, 12.679, 1.503], [8.054, 7.061, 12.748], [7.362, 12.939, 12.236], [12.783, 4.558, 0.721], [2.278, 13.094, 2.935], [4.948, 4.202, 3.382], [10.36, 12.08, 14.469], [12.386, 8.619, 3.226], [0.221, 10.68, 5.739], [4.234, 2.788, 7.776], [11.468, 0.817, 13.836], [3.412, 13.629, 6.213], [4.828, 9.941, 10.638], [10.134, 5.84, 1.319], [7.288, 0.343, 8.51], [4.102, 11.289, 7.653], [8.252, 2.46, 1.771], [8.619, 7.361, 4.482], [2.802, 4.725, 14.463], [5.067, 12.4, 13.842], [3.815, 13.596, 10.092], [14.137, 5.075, 11.612], [7.262, 7.674, 8.719], [13.401, 6.629, 6.584], [0.771, 3.588, 8.477], [11.443, 1.198, 7.708], [6.999, 3.875, 14.46], [8.38, 3.847, 6.35], [6.768, 9.111, 5.424], [13.831, 10.363, 1.607], [4.116, 1.289, 11.571], [10.573, 2.807, 12.083], [7.29, 0.904, 12.835], [1.649, 12.156, 0.41], [7.425, 9.671, 1.249], [3.938, 7.954, 4.619], [14.028, 0.82, 11.098], [2.185, 1.814, 4.807]]}}, "structure_relaxed_by_dft": {"cubic_cell_side_angstrom": 14.763, "positions_angstrom": {"Ge": [[11.899, 9.705, 11.703], [1.526, 0.755, 9.258], [10.511, 6.727, 13.587], [10.214, 13.457, 5.325], [3.163, 11.592, 12.063], [14.342, 8.385, 5.021], [13.665, 0.672, 6.48], [0.486, 0.367, 3.237], [8.414, 6.135, 10.276], [5.874, 13.456, 5.31], [10.387, 2.283, 5.345], [8.038, 13.213, 6.605], [11.954, 4.81, 12.94], [12.242, 1.986, 1.593], [9.982, 11.725, 9.354], [12.49, 13.32, 10.337], [13.187, 3.0, 9.956], [5.195, 6.666, 2.746], [13.785, 4.636, 5.114], [3.521, 6.925, 0.919], [4.578, 3.348, 0.929], [8.862, 0.715, 14.726], [1.743, 10.304, 7.984], [6.531, 1.87, 6.64], [0.491, 8.866, 10.41], [3.655, 7.936, 11.986], [5.388, 5.799, 9.2], [7.518, 10.857, 3.438], [3.876, 14.647, 14.039], [0.143, 2.72, 6.172], [7.69, 7.193, 2.125], [9.209, 3.274, 8.832], [1.384, 7.265, 3.732]], "Se": [[12.98, 11.718, 12.264], [13.253, 14.411, 4.384], [12.97, 8.341, 10.055], [10.48, 5.411, 9.442], [4.73, 8.206, 14.083], [1.335, 8.239, 12.535], [0.197, 13.969, 7.78], [8.754, 13.465, 1.186], [9.996, 13.748, 10.611], [1.802, 7.999, 8.609], [9.713, 0.672, 3.789], [8.129, 11.23, 7.971], [4.385, 5.093, 7.157], [5.724, 12.388, 3.182], [6.14, 0.94, 4.519], [4.12, 1.038, 1.365], [6.98, 4.117, 10.058], [1.584, 13.974, 13.824], [11.852, 8.679, 13.854], [0.483, 5.072, 3.293], [1.561, 8.185, 1.512], [12.091, 11.888, 8.355], [3.867, 5.724, 11.061], [9.746, 11.533, 3.872], [9.669, 9.901, 10.89], [14.692, 1.675, 1.353], [0.835, 11.197, 10.024], [11.701, 3.872, 4.067]], "Te": [[1.578, 2.674, 12.245], [12.552, 12.782, 1.571], [8.134, 7.107, 12.638], [7.546, 12.848, 12.279], [12.811, 4.534, 0.616], [2.162, 13.101, 2.996], [5.044, 4.143, 3.381], [10.544, 12.342, 14.485], [12.287, 8.826, 3.534], [0.319, 10.749, 5.868], [4.314, 2.63, 7.817], [11.325, 0.786, 13.666], [3.47, 13.614, 6.361], [4.911, 9.872, 10.844], [10.059, 5.886, 1.258], [7.416, 0.251, 8.424], [4.198, 11.429, 8.013], [8.106, 2.561, 1.589], [8.709, 7.424, 4.553], [2.537, 4.697, 0.019], [5.205, 12.35, 13.942], [3.911, 13.425, 10.156], [14.121, 4.986, 11.547], [7.051, 7.721, 8.733], [13.393, 6.624, 6.715], [0.847, 3.492, 8.521], [11.302, 1.205, 7.562], [6.741, 3.898, 14.332], [8.305, 3.834, 6.219], [6.796, 9.194, 5.313], [13.768, 10.358, 1.76], [4.057, 1.33, 11.883], [10.448, 2.904, 12.034], [7.314, 0.811, 12.619], [1.759, 11.914, 0.547], [7.7, 9.632, 1.155], [3.794, 7.803, 4.7], [14.397, 0.766, 11.283], [2.107, 1.78, 4.753]]}}, "run_times": ["melt and quench on a learned NEP in LAMMPS, and an anneal on PET-MAD-S 1.6, 6 runs (100 atoms): 1,094 to 1,118 s each on 4 vCPUs (AMD EPYC).", "r²SCAN+rVV10 relaxation in VASP, 6 runs (100 atoms): 596 to 2,468 s each on 16 vCPUs (AMD EPYC, Intel Xeon).", "r²SCAN response to a field in VASP, 4 runs (100 atoms): 1,663 to 2,932 s each on 16 vCPUs (AMD EPYC, Intel Xeon).", "r²SCAN+rVV10 force constants in VASP, 4 runs (100 atoms): 539 to 876 s each on 16 vCPUs (AMD EPYC, Intel Xeon).", "r²SCAN+rVV10 elastic constants in VASP, 6 runs (100 atoms): 649 to 1,401 s each on 16 vCPUs (AMD EPYC, Intel Xeon).", "HSE06 levels in VASP, 4 runs (100 atoms): 177 to 285 s each on 16 vCPUs (AMD EPYC, Intel Xeon).", "r²SCAN optical spectrum in VASP, 4 runs (100 atoms): 636 to 922 s each on 16 vCPUs (AMD EPYC)."]}